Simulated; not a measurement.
{"material": "amorphous Ti₄₇Zr₂₇Ni₂₆", "nominal_atomic_percent": {"Ni": 26.0, "Ti": 47.0, "Zr": 27.0}, "how_its_cells_were_made": "The learned potential PET-MAD-S 1.6 cooled 6 melts of about 100 atoms (starting temperature 1600 to 1900 K) at 13 to 15 K/ps, with its pressure corrected to DFT's, to 45% of their starting temperature, and then to 300 K in a few ps. VASP, in r²SCAN at one k-point, without spin, then relaxed each glass's atoms and volume at 0 K. So fast a quench leaves more disorder than a real glass has, and the composition may really crystallise or unmix.", "cell": "Number 2 of 6. One cell's values scatter about the glass's.", "atoms_in_the_cell": {"Ni": 26, "Ti": 47, "Zr": 27}, "structure": {"method": "A learned potential's quench, relaxed in r²SCAN by VASP.", "cubic_cell_side_angstrom": 11.93, "positions_angstrom": {"Ni": [[2.96, 10.0, 1.88], [2.57, 5.0, 3.76], [1.88, 7.35, 4.84], [9.62, 0.18, 3.61], [6.64, 6.81, 11.82], [11.59, 6.12, 5.5], [11.46, 11.17, 10.0], [10.42, 4.76, 3.48], [10.18, 9.8, 2.55], [5.22, 6.08, 6.94], [7.31, 6.53, 5.47], [4.24, 1.18, 8.81], [5.23, 11.37, 4.54], [8.48, 10.07, 7.28], [7.01, 4.18, 5.84], [10.64, 2.58, 6.86], [3.32, 3.19, 5.17], [4.96, 9.25, 3.52], [11.03, 8.24, 9.74], [6.16, 1.62, 10.08], [10.34, 5.97, 8.73], [4.64, 9.91, 6.55], [3.62, 9.92, 11.21], [2.3, 8.83, 6.87], [2.61, 0.66, 2.04], [10.05, 4.85, 10.98]], "Ti": [[4.85, 11.87, 2.28], [2.47, 5.37, 6.29], [0.04, 4.62, 7.69], [9.53, 4.89, 5.82], [3.5, 7.31, 10.91], [2.54, 5.17, 9.11], [6.14, 2.21, 0.51], [10.92, 7.12, 0.88], [5.58, 5.08, 0.83], [7.38, 11.89, 5.54], [4.23, 0.39, 11.47], [2.25, 2.24, 0.28], [0.56, 3.46, 10.26], [2.18, 0.74, 9.9], [1.38, 3.07, 2.68], [6.11, 8.67, 10.26], [4.94, 5.02, 4.63], [11.26, 10.11, 7.68], [5.33, 5.85, 9.8], [1.63, 11.1, 0.28], [1.56, 8.16, 0.46], [4.19, 3.35, 10.65], [0.73, 7.25, 7.68], [4.11, 10.36, 8.9], [0.29, 6.25, 10.47], [2.65, 1.13, 4.41], [10.27, 2.5, 2.55], [4.46, 0.46, 6.6], [9.49, 0.29, 7.25], [9.04, 2.12, 4.97], [9.81, 3.46, 9.05], [0.51, 6.07, 3.09], [4.28, 7.7, 5.39], [7.7, 1.43, 2.53], [9.57, 11.9, 1.04], [11.18, 9.72, 0.04], [0.04, 8.75, 5.34], [6.4, 8.49, 7.91], [9.73, 10.18, 5.02], [3.78, 7.56, 8.23], [9.13, 2.66, 0.17], [8.77, 6.79, 10.54], [11.51, 4.18, 0.87], [11.71, 1.21, 8.61], [7.55, 4.12, 3.45], [0.39, 8.83, 2.63], [11.61, 1.36, 11.85]], "Zr": [[2.07, 2.49, 7.41], [8.95, 9.72, 9.8], [0.22, 3.43, 5.04], [7.51, 2.34, 7.5], [6.63, 11.48, 8.55], [11.86, 0.27, 5.54], [8.97, 0.81, 10.07], [2.68, 10.18, 4.42], [7.27, 3.98, 10.35], [6.49, 6.95, 3.07], [1.46, 9.32, 9.74], [8.47, 8.58, 0.95], [4.83, 3.65, 7.67], [3.36, 7.22, 2.63], [2.26, 5.14, 0.57], [1.94, 11.28, 7.37], [5.27, 8.91, 0.99], [6.88, 11.35, 11.88], [8.71, 5.34, 1.3], [9.68, 7.78, 7.05], [7.46, 10.5, 2.89], [5.76, 2.11, 4.62], [7.65, 5.67, 7.97], [9.61, 7.33, 3.81], [0.17, 11.87, 2.68], [6.98, 9.05, 5.37], [4.18, 3.14, 2.29]]}}, "density": {"method": "The volume that VASP's r²SCAN gave after the learned potential's quench.", "known_error": "Against 31 measured amorphous metals it was 3% high on average, and its root-mean-square error in a change was 9%.", "g_per_cm3": 6.1}, "resistivity": {"method": "Calculated by the Kubo–Greenwood formula, in r²SCAN without spin, by our plane-wave PAW DFT code, at 500 eV on a shifted 3×3×3 mesh. The formula's delta function is broadened to a half-width of 0.1 eV at 1/e of its height. The conductivity is averaged over the axes. The structure is VASP's relaxed one, with no thermal motion, so the temperature enters only by the Fermi function. Spin–orbit coupling, localisation beyond the cell, and a real sample's impurities, voids and surfaces are left out.", "known_error": "It narrowly missed our bar on 93 measured amorphous metals with under 40% of Mn, Fe and Co. It was about 10% low on average, and the root-mean-square error of the logarithm was 26% (32% among films), against 53% for one constant. By a split made afterwards, the 71 that are based on transition metals give 21% against 28%, with 83% of clearly different pairs in the right order, where our bar is 85%. All ten that measure over 300 µΩ cm came out at 0.4 to 0.7 of that. Only one of the 93 held nitrogen, and none was a boride or phosphide of an early transition metal.", "cautions": ["Some of these results are doubtful; see the notes after them."], "at_300_k_microohm_cm": 180.0, "at_other_broadenings_microohm_cm": {"0.05 eV": 191.0, "0.2 eV": 171.0, "0.4 eV": 158.0}, "notes_on_the_results": {"cautions": ["In this cell, the program found no broadening at which the conductivity is level at 300 K.", "Among the checked alloys that were calculated at 100 to 200 µΩ cm, one constant did as well as this method (22%), so a small difference from another such alloy may not be real."]}}, "density_of_states": {"method": "Our sums over the same levels, in r²SCAN without spin, by our plane-wave PAW DFT code, each broadened by exp(−x²/s²) with s = 0.15 eV, and counting both spins.", "known_error": "It wasn't checked against measurements. A measured Sommerfeld coefficient is larger than the bare one, by the electrons' coupling to vibrations and spins.", "at_the_fermi_level_per_ev_and_atom": 1.1}, "run_times": ["r²SCAN ground state and Kubo–Greenwood sums in our DFT code (100 atoms): 332 s on 16 vCPUs (AMD EPYC)."]}